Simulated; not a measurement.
{"formula": "V2FeNi", "space_group": "P4/mmm", "property": "orbital make-up of the electronic states", "method": {"name": "r²SCAN, with Löwdin's projections of the states", "program": "our DFT code", "known_error": "In our tests on 61 crystals, our DFT code and VASP agreed within 0.05 eV on a centre and 1 point on a share nine times in ten, but another choice of orbitals often changes a share by 10 to 60% of itself, and typically moves a centre by 0.1 eV, or by 0.3 for an early metal's d and 0.7 for a metal's p."}, "notes": ["Our DFT code projects the states on free atoms' orbitals, made orthogonal by Löwdin's method, and our own script averages over energy, so counts and shares are approximate.", "A shell's centre is the mean energy of the middle 80% of its filled states, over all its element's atoms, and its marks are the means around their 10% and 90% points. Its count includes its share of the bonds, so a formally empty shell has one too.", "Energies are from the Fermi level, and states are counted down to −12 eV, or −17 for V 3d. A shell may have gaps between its marks, so its centre is a mean and needn't be a level. Weight in a distant band can pull a mark far out, and the centre too.", "Densities of states are of both spins, and are converged to about 5%, except beside narrow peaks and in dips. Those at the Fermi level are averaged over about 0.1 eV, so beside a steep edge they take in its tail.", "The rest of the states lies in shells that aren't named, such as most elements' outer s, or in no orbital, as between the atoms. Most metals' empty p shells aren't projected on, so their neighbours' counts and shares take in part of that weight.", "The remaining notes are on the crystal's structure and ground state.", "r²SCAN puts the magnetic metals Cr, Fe and Co too low in energy beside many of their compounds, so one that has been made can seem unstable, most of all where that element is among its competing phases.", "r²SCAN can give a metal moments that are too large, or that the real one lacks, and can choose the wrong order."], "caution": "The crystal's structure or ground state is in some doubt; see the notes after the results.", "values": {"filled_shells": {"V 3d": {"electrons_per_atom": 3.9, "centre_eV": -2.25, "lower_mark_eV": -4.3, "upper_mark_eV": -0.4}, "Fe 3d": {"electrons_per_atom": 6.8, "centre_eV": -2.89, "lower_mark_eV": -4.3, "upper_mark_eV": -1.2}, "Ni 3d": {"electrons_per_atom": 8.8, "centre_eV": -2.67, "lower_mark_eV": -4.0, "upper_mark_eV": -1.2}}, "states_at_the_fermi_level_per_eV_per_atom": 1.12, "mean_states_per_eV_per_atom_in_ranges_from_the_fermi_level": {"−1.5 to 0 eV": 0.85, "−0.3 to 0 eV": 1.08, "0 to 0.3 eV": 1.02, "0 to 1.5 eV": 1.31}, "shares_at_the_fermi_level_percent": {"V 3d": 62, "Ni 3d": 17, "Fe 3d": 10, "the rest": 11}, "states_at_the_fermi_level_per_eV_per_atom_of_its_element": {"V 3d": 1.39, "Fe 3d": 0.44, "Ni 3d": 0.75}}, "structure": {"cell": {"a": 2.963, "c": 5.676}, "sites": [["V", "2g", 0, 0, 0.2492], ["Fe", "1c", 0.5, 0.5, 0], ["Ni", "1d", 0.5, 0.5, 0.5]], "relaxed_in": "r²SCAN", "starting_structure": "a calculated one from the Alexandria database"}, "ground_state": {"method": "r²SCAN", "program": "our DFT code", "energy_above_hull_meV_per_atom": 131, "magnetic_order": "ferrimagnetic"}, "notes_on_the_results": {"notes": ["Within 1.5 eV of the Fermi level the density of states, per eV and atom and averaged over about 0.1 eV, is highest (1.91) at the upper end of that range. Within 1.5 eV of the Fermi level it is lowest (0.63) at −1.25 eV.", "The remaining notes are on the crystal's structure and ground state.", "The crystal's relaxation moved far from the starting structure."]}, "run_times": {"this_property": ["Our DFT code, r²SCAN single point with density of states (4 atoms, 864 k-points, 5,808-point k-mesh for the density of states, spin-polarised): 2.1 min on 4 vCPUs (Intel Xeon)."]}}